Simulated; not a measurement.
{"formula": "C32H34N2O2S2", "space_group": "P-1", "property": "Bader charges", "method": {"name": "r²SCAN+rVV10, with Bader's analysis of the density", "program": "our DFT code", "known_error": "In our tests on over 100 crystals, our DFT code's and VASP's mean charges of an element differed by 0.01 e in the median, and by about 0.3 e at most, in perchlorates, where our DFT code's match a calculation with all the electrons."}, "notes": ["Sites are numbered by element in the order of the structure's list, and are given only where an element's atoms differ by 0.05 e or more.", "A Bader charge is not an oxidation state: in a salt it's usually smaller, and in an alloy it also counts how the atoms share the space.", "Our own script averages the atoms' charges, and gives any maximum of the density on a bond between two like atoms of a non-metal or metalloid to those atoms."], "caution": "The crystal's structure or ground state is in some doubt; see the notes after the results.", "structure": {"cell": {"a": 5.059, "b": 8.19, "c": 15.51, "alpha": 83.22, "beta": 89.45, "gamma": 85.18}, "sites": [["C", "2i", 0.0478, 0.2015, 0.2791], ["C", "2i", 0.0878, 0.4877, 0.534], ["C", "2i", 0.07, 0.3533, 0.2284], ["C", "2i", 0.1114, 0.3307, 0.5946], ["C", "2i", 0.2046, 0.1538, 0.352], ["C", "2i", 0.2081, 0.6762, 0.0275], ["C", "2i", 0.2616, 0.9288, 0.9195], ["C", "2i", 0.2461, 0.4614, 0.2508], ["C", "2i", 0.2959, 0.1655, 0.7973], ["C", "2i", 0.2777, 0.5859, 0.5639], ["C", "2i", 0.3839, 0.7605, 0.9588], ["C", "2i", 0.4035, 0.498, 0.6363], ["C", "2i", 0.3861, 0.2603, 0.3742], ["C", "2i", 0.4251, 0.201, 0.7087], ["C", "2i", 0.4266, 1.0062, 0.8455], ["C", "2i", 0.4058, 0.4173, 0.3249], ["H", "2i", 0.0546, 0.6128, 0.8286], ["H", "2i", 0.0962, 0.88, 0.7378], ["H", "2i", 0.0166, 0.6568, 0], ["H", "2i", 0.063, 0.9145, 0.895], ["H", "2i", 0.0848, 0.1524, 0.7872], ["H", "2i", 0.1821, 0.0371, 0.3908], ["H", "2i", 0.1682, 0.7519, 0.0805], ["H", "2i", 0.2322, 1.0111, 0.9702], ["H", "2i", 0.2601, 0.5792, 0.2119], ["H", "2i", 0.3063, 0.2696, 0.8352], ["H", "2i", 0.2988, 0.556, 0.0554], ["H", "2i", 0.4236, 0.6826, 0.9065], ["H", "2i", 0.4072, 0.0958, 0.6724], ["H", "2i", 0.3631, 0.7852, 0.2858], ["H", "2i", 0.3784, 0.9714, 0.1301], ["H", "2i", 0.4679, 0.916, 0.7992], ["H", "2i", 0.4221, 0.2261, 0.0132], ["O", "2i", 0.0121, 0.7909, 0.4071], ["N", "2i", 0.305, 0.3447, 0.655], ["S", "2i", 0.3964, 0.7781, 0.5382]], "relaxed_in": "r²SCAN+rVV10", "starting_structure": "a measured one from the Crystallography Open Database"}, "values": {"mean_charges_e": {"C": 0.12, "H": 0.02, "O": -1.22, "N": -1.31, "S": 0.33}, "charges_of_unlike_sites_e": {"C1": -0.03, "C2": 0.02, "C3": -0.03, "C4": 1.47, "C5": 0.0, "C6": -0.02, "C7": 0.03, "C8": -0.03, "C9": 0.02, "C10": -0.17, "C11": 0.04, "C12": 0.42, "C13": -0.22, "C14": 0.38, "C15": 0.02, "C16": 0.02, "H1": 0.04, "H2": 0.05, "H3": 0.0, "H4": -0.01, "H5": 0.0, "H6": 0.12, "H7": -0.01, "H8": -0.01, "H9": 0.04, "H10": 0.0, "H11": 0.01, "H12": -0.01, "H13": 0.06, "H14": 0.05, "H15": -0.01, "H16": 0.01, "H17": -0.01}, "mean_basin_volumes_Å3": {"C": 9.2, "H": 6.8, "O": 17.6, "N": 11.1, "S": 24.2}}, "ground_state": {"method": "r²SCAN+rVV10", "program": "our DFT code", "energy_above_hull_meV_per_atom": 140, "magnetic_order": "none"}, "notes_on_the_results": {"notes": ["The remaining notes are on the crystal's structure and ground state.", "Its volume ends 6% smaller than in the measured structure from which it began. The calculation leaves out thermal and zero-point expansion.", "In our tests on crystals of molecules, so narrow a gap in r²SCAN+rVV10 was typically 25 to 40% narrower than HSE06's, which may itself be too narrow."]}, "run_times": {"this_property": ["Our DFT code, r²SCAN+rVV10 single point with Bader charges (72 atoms, 64 k-points): 45 s on 16 vCPUs (AMD EPYC)."]}}